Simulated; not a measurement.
{"material": "amorphous Ag₁₈Ge₁₇Sb₁₇Se₄₈", "family": "selector and phase-change alloys", "design": {"base": "Se", "second": "Ag", "second_percent": 18, "third": "Sb", "third_percent": 17, "fourth": "Ge", "fourth_percent": 17}, "nominal_atomic_percent": {"Ag": 18.0, "Ge": 17.0, "Sb": 17.0, "Se": 48.0}, "method": "One cell of this glass, which learned potentials quenched from the melt and DFT then relaxed. One cell's values scatter about the glass's. The melts were cooled under a load, which was chosen to bring six trial glasses near their measured densities. So fast a quench leaves more disorder than a real glass has, and the composition may really crystallise or unmix. VASP then calculated the cells in r²SCAN+rVV10 at one k-point, without spin. A cell counts as relaxed if no force is over 0.15 eV/Å. A learned potential proposes how the ions follow a strain or a field, and directions in which it slides are pinned. That can leave one cell's modulus a fifth too high. The moduli are Voigt's averages, an upper bound. Neighbours are counted within 0.4 Å of the sum of their covalent radii but not across four-membered rings, and their means are over the atoms. The mean bond length averages each kind of bond's median. The formation energy is from the elements' crystals and molecules, whose runs had their own cutoff and k-meshes, with no correction. The electrons' responses are plain r²SCAN's. The spectrum is of independent electrons on a finer mesh, with the empty bands raised by HSE06's shift. Tauc's line is fitted where α is 100,000 to 400,000 per cm. The index is at 1550 nm, from that spectrum alone. The index leaves out the defects' absorption, below the Tauc gap or under 0.25 eV in r²SCAN. A nearly gapless cell's index can be a fifth from the others'.", "check_against_measurements": {"summary": "Against measurements on chalcogenide films and glasses, this method's mean error, and its root-mean-square error in a change, were: density 3% low and 4% (32 cases, and 1 with no value); Young's modulus 14% low and 20% (32 cases); index 7% high and 11% (18 cases); dielectric constant κ 4% high and 24% (8 cases, and 2 with no value); Tauc gap 22% low and 29% (27 cases). Over amorphous materials of all sorts, they were 1% high and 2% for 50 bond lengths, and 1% high and 13% for 53 coordination numbers. Between like materials the Tauc gap did no better than predicting no change. There were too few cases to judge dielectric constant κ. No formation energy or thermal conductivity was compared.", "properties": {"density": {"bar": "met", "least_change_taken_as_resolved": "10%"}, "Young's modulus": {"bar": "missed, with an error in a change of 20%, against a bar of 13% and 44% for predicting no change", "least_change_taken_as_resolved": "22%"}, "refractive index": {"bar": "missed, with an error in a change of 11%, against a bar of 3.5% and 22% for predicting no change", "least_change_taken_as_resolved": "13%"}, "mean bond length": {"bar": "missed, with an error in a change of 2.7% among films, against a bar of 2% and 22% for predicting no change", "least_change_taken_as_resolved": "4%"}, "mean coordination number": {"bar": "missed, with an error in a change of 13% (15% among films), against a bar of 10% and 69% for predicting no change", "least_change_taken_as_resolved": "17%"}}, "failed": {"Tauc gap, between like materials": "an error in a change of 29%, against a bar of 9% and 24% for predicting no change"}}, "atoms_in_the_cell": {"Ag": 19, "Ge": 17, "Sb": 17, "Se": 49}, "density_g_per_cm3": 5.701, "youngs_modulus_gpa": 26.901, "mean_coordination": 3.627, "mean_bond_length_angstrom": 2.639, "formation_energy_ev_per_atom": -0.13, "bulk_modulus_gpa": 25.777, "shear_modulus_gpa": 10.143, "failures": [], "structure_from_the_learned_potential": {"cubic_cell_side_angstrom": 13.827, "positions_angstrom": {"Ag": [[6.661, 5.309, 6.532], [10.122, 11.51, 11.257], [8.77, 8.639, 13.824], [9.172, 1.69, 13.227], [0.911, 7.616, 4.08], [1.234, 10.054, 2.546], [4.197, 1.545, 8.665], [1.888, 5.014, 0.857], [2.109, 3.242, 7.762], [1.806, 13.746, 9.409], [1.654, 12.912, 3.132], [10.134, 6.929, 2.228], [8.246, 12.252, 3.54], [12.235, 10.64, 1.578], [2.672, 8.088, 6.563], [6.92, 3.947, 3.285], [5.132, 5.505, 13.027], [2.328, 0.682, 6.656], [0.232, 7.274, 9.79]], "Ge": [[13.243, 9.499, 13.088], [7.797, 0.687, 9.148], [3.818, 2.739, 5.697], [2.194, 9.9, 8.429], [2.67, 2.838, 11.716], [2.119, 10.429, 10.864], [13.562, 7.638, 0.84], [12.43, 11.548, 10.119], [5.998, 3.833, 11.235], [3.43, 5.811, 9.585], [4.362, 12.143, 1.634], [8.787, 5.383, 0.705], [11.523, 6.144, 12.154], [12.934, 1.586, 4.684], [3.38, 4.804, 4.435], [3.836, 2.322, 1.708], [10.875, 0.448, 1.881]], "Sb": [[12.846, 9.599, 6.101], [13.066, 0.814, 13.092], [6.847, 7.086, 10.289], [6.214, 0.154, 3.799], [5.027, 9.213, 12.906], [8.449, 2.86, 10.599], [6.234, 7.75, 3.229], [10.506, 4.017, 5.714], [8.707, 12.997, 0.92], [11.445, 1.497, 9.197], [11.438, 12.106, 6.204], [10.321, 6.424, 8.924], [5.541, 9.505, 7.096], [5.684, 0.567, 0.932], [5.588, 11.785, 9.135], [9.388, 9.071, 5.619], [13.755, 3.522, 2.952]], "Se": [[1.021, 5.12, 4.79], [9.86, 10.524, 7.715], [10.361, 10.883, 3.932], [4.06, 11.411, 11.861], [6.234, 2.808, 5.577], [10.642, 0.976, 4.195], [12.353, 5.231, 10.105], [11.636, 2.469, 0.756], [7.772, 12.713, 10.704], [7.393, 7.738, 7.749], [2.706, 5.249, 11.852], [8.125, 6.289, 4.101], [7.023, 10.117, 4.987], [4.411, 4.639, 2.165], [11.456, 4.672, 3.379], [4.543, 6.721, 5.263], [6.808, 6.925, 0.563], [4.358, 12.118, 4.028], [12.27, 8.274, 2.764], [12.656, 2.821, 6.746], [0.296, 13.466, 5.251], [5.148, 4.326, 8.903], [12.952, 5.391, 0.042], [4.722, 1.688, 11.408], [2.176, 11.745, 0.853], [1.896, 2.439, 0.154], [1.369, 8.434, 11.91], [8.789, 4.341, 8.398], [1.401, 10.014, 5.173], [9.995, 10.942, 0.049], [1.742, 5.913, 8.003], [0.607, 12.207, 11.436], [11.257, 8.482, 11.99], [3.076, 12.114, 7.807], [12.991, 13.165, 1.52], [11.376, 6.332, 6.58], [10.901, 0.296, 11.702], [2.656, 1.699, 3.661], [1.051, 2.308, 10.116], [7.616, 3.238, 0.783], [13.522, 9.723, 8.673], [9.611, 0.588, 7.621], [6.094, 0.016, 7.562], [4.409, 7.954, 9.924], [6.091, 10.537, 1.06], [12.94, 13.275, 8.451], [7.25, 9.378, 11.433], [9.259, 5.42, 12.098], [2.01, 7.498, 1.543]]}}, "structure_relaxed_by_dft": {"cubic_cell_side_angstrom": 13.902, "positions_angstrom": {"Ag": [[6.376, 5.497, 6.489], [10.077, 11.572, 11.283], [8.602, 8.927, 0.221], [9.122, 1.571, 13.309], [1.824, 7.812, 4.064], [0.951, 10.174, 2.69], [4.208, 1.551, 8.766], [2.01, 5.094, 0.899], [2.171, 3.289, 7.82], [1.791, 13.822, 9.418], [1.591, 12.922, 3.149], [10.143, 7.115, 2.605], [8.273, 12.477, 3.593], [12.22, 10.703, 1.599], [2.902, 8.167, 6.775], [6.984, 3.689, 3.332], [5.079, 5.379, 13.334], [2.379, 0.754, 6.637], [0.254, 7.293, 9.855]], "Ge": [[13.341, 9.55, 13.125], [7.815, 0.728, 9.244], [3.824, 2.848, 5.724], [2.202, 10.022, 8.496], [2.708, 2.846, 11.817], [2.061, 10.546, 10.919], [13.699, 7.702, 0.836], [12.392, 11.558, 10.127], [6.01, 3.88, 11.423], [3.467, 5.823, 9.662], [4.296, 12.151, 1.676], [8.982, 5.336, 0.818], [11.661, 6.158, 12.216], [12.997, 1.583, 4.703], [3.341, 4.847, 4.417], [3.837, 2.247, 1.702], [10.942, 0.471, 1.839]], "Sb": [[12.949, 9.592, 6.078], [13.128, 0.821, 13.111], [6.893, 7.18, 10.311], [6.136, 0.191, 3.768], [4.998, 9.366, 12.936], [8.458, 2.896, 10.735], [6.492, 7.807, 3.0], [10.593, 4.058, 5.747], [8.791, 13.059, 0.923], [11.555, 1.428, 9.193], [11.459, 12.098, 6.164], [10.35, 6.362, 9.021], [5.608, 9.562, 7.066], [5.623, 0.452, 0.893], [5.637, 11.801, 9.183], [9.356, 9.111, 5.597], [13.83, 3.507, 2.968]], "Se": [[0.988, 5.239, 4.693], [9.947, 10.531, 7.729], [10.328, 10.947, 3.903], [4.019, 11.566, 11.918], [6.221, 2.944, 5.732], [10.704, 0.958, 4.16], [12.475, 5.233, 10.148], [11.696, 2.488, 0.694], [7.74, 12.802, 10.772], [7.399, 7.732, 7.716], [2.713, 5.264, 11.922], [8.144, 6.138, 4.063], [7.074, 10.308, 4.989], [4.483, 4.522, 2.189], [11.532, 4.658, 3.385], [4.458, 6.866, 4.999], [7.006, 6.894, 0.479], [4.32, 12.137, 4.065], [12.429, 8.346, 2.771], [12.721, 2.834, 6.758], [0.327, 13.565, 5.296], [5.192, 4.336, 9.013], [13.087, 5.468, 0.06], [4.777, 1.703, 11.507], [2.127, 11.654, 0.907], [1.892, 2.511, 0.171], [1.421, 8.482, 11.938], [8.852, 4.282, 8.482], [1.435, 10.111, 5.28], [10.076, 10.988, 13.885], [1.796, 5.956, 8.054], [0.469, 12.252, 11.506], [11.386, 8.498, 12.033], [3.062, 12.243, 7.849], [13.042, 13.235, 1.458], [11.362, 6.398, 6.64], [10.948, 0.302, 11.71], [2.685, 1.659, 3.711], [1.12, 2.289, 10.17], [7.67, 3.249, 0.815], [13.605, 9.739, 8.681], [9.627, 0.54, 7.705], [6.086, 0.043, 7.659], [4.443, 7.98, 9.995], [6.096, 10.611, 1.049], [13.011, 13.256, 8.44], [7.254, 9.486, 11.462], [9.403, 5.417, 12.237], [2.114, 7.59, 1.466]]}}, "run_times": ["melt and quench on the learned potential PET-MAD-S 1.6 (with VASP's single points, to correct its pressure), 6 runs (98 to 102 atoms): 5,440 to 5,749 s each on 4 vCPUs (AMD EPYC).", "r²SCAN+rVV10 relaxation in VASP, 6 runs (98 to 102 atoms): 821 to 2,668 s each on 16 vCPUs (AMD EPYC, Intel Xeon).", "r²SCAN response to a field in VASP, 4 runs (98 to 102 atoms): 3,662 to 9,622 s each on 16 vCPUs (AMD EPYC, Intel Xeon).", "r²SCAN+rVV10 force constants in VASP, 4 runs (98 to 102 atoms): 363 to 1,640 s each on 16 vCPUs (AMD EPYC, Intel Xeon).", "r²SCAN+rVV10 elastic constants in VASP, 6 runs (98 to 102 atoms): 675 to 1,195 s each on 16 vCPUs (AMD EPYC, Intel Xeon).", "HSE06 levels in VASP, 4 runs (98 to 102 atoms): 154 to 371 s each on 16 vCPUs (AMD EPYC, Intel Xeon).", "r²SCAN optical spectrum in VASP, 4 runs (98 to 102 atoms): 366 to 922 s each on 16 vCPUs (AMD EPYC, Intel Xeon)."]}